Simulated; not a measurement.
{"formula": "Li5TlO4", "space_group": "P4_2/nmc", "property": "effective masses", "method": {"name": "r²SCAN without spin–orbit coupling or phonons, as the bare bands' conductivity masses, averaged over each edge's carriers at 300 K", "program": "The DFT code and BoltzTraP2 26.3.1", "known_error": "We have no test on bands as narrow as its holes', whose masses depend strongly on the functional, and whose real carriers often hop as small polarons, while in our tests the electrons' masses of 12 semiconductors were 8% off HSE06's."}, "notes": ["A carrier's mass is the harmonic mean over directions.", "The distance to the next band is the least at one k-point, among the states within 0.1 eV of the edge.", "The remaining notes are on the crystal's structure and ground state.", "The gap in r²SCAN is typically 20 to 30% too narrow, by our tests."], "values": {"electron_mass_mₑ": 0.57, "electron_masses_by_direction_mₑ": {"in the ab plane": 0.56, "along c": 0.57}, "electron_density_of_states_mass_mₑ": 0.55, "effective_density_of_conduction_states_at_300_K_per_cm3": 1e+19, "conduction_bottom_at": "Γ", "distance_to_the_next_conduction_band_eV": 0.52, "hole_mass_mₑ": 4.5, "hole_masses_by_direction_mₑ": {"in the ab plane": 5.1, "along c": 3.7}, "hole_density_of_states_mass_mₑ": 4.3, "effective_density_of_valence_states_at_300_K_per_cm3": 2.2e+20, "valence_top_at": "Γ", "distance_to_the_next_valence_band_eV": 0.0}, "structure": {"origin_choice": 2, "cell": {"a": 13.197, "c": 4.707}, "sites": [["Li", "2a", 0.75, 0.25, 0.75], ["Li", "2b", 0.75, 0.25, 0.25], ["Li", "4d", 0.25, 0.25, 0.1543], ["Li", "8f", -0.0113, 0.0113, 0.25], ["Li", "8f", 0.1204, 0.8796, 0.25], ["Li", "16h", 0.11, 0.1413, 0.6849], ["Tl", "8g", 0.25, 0.5231, 0.7113], ["O", "8g", 0.25, 0.1338, 0.9117], ["O", "8g", 0.25, 0.6359, 0.0238], ["O", "16h", 0.0101, 0.1143, 0.9699]], "relaxed_in": "r²SCAN", "starting_structure": "a measured one from the Crystallography Open Database"}, "ground_state": {"method": "r²SCAN", "program": "dft", "energy_above_hull_meV_per_atom": 0, "magnetic_order": "none"}, "run_times": {"this_property": ["r²SCAN single point with band energies, 5 runs (80 atoms, 12 k-points): from 16 s (bands at 18 k-points) to 4.4 min (bands at 320 k-points) on 16 vCPUs (Intel Xeon), summing to 9.6 min.", "BoltzTraP2, band interpolation and Boltzmann transport (80 atoms, 24 bands, 154 irreducible k-points): 6 s on 4 vCPUs (AMD EPYC).", "Together these used 2.6 vCPU-hours."]}}